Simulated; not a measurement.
{"formula": "TlIrOCl4", "space_group": "C2/m", "property": "relaxed structure and formation energy", "method": {"name": "r²SCAN+rVV10", "program": "our DFT code", "known_error": "On layered crystals in our tests, it missed measured formation enthalpies by 0.08 eV per atom and volumes by 1.9% on average. Its competing phases and elements may have used any of our builds. Put on one zero, their energies agreed within 0.13 meV per atom in nine of ten, but about one magnetic run in fifty ended in another state."}, "notes": ["A learned potential took the relaxation's first steps, and DFT finished it. No distortion of lower symmetry was looked for, except any that an order of spins or orbitals brings, so the crystal may be unstable against one.", "The values with spin–orbit coupling rest on a further run, with no atom moved. All the others leave it out. In our tests on six compounds, our DFT code and VASP differed by 0.01 eV per atom on average in the coupling's effect on the formation energy.", "The hull is built from a list of measured and predicted phases of these elements, in the same method. Most of those were relaxed by a learned potential and then loosely by DFT, which in a few left the potential's cell as it was.", "In our tests the cohesive energies of 22 transition metals missed by 0.4 eV per atom on average, and a compound carries its elements' errors in proportion.", "Without spin–orbit coupling, which lowers free atoms of Tl, Pb, Bi and Po, the cohesive energy is too high.", "The states at the Fermi level are averaged over about 0.1 eV.", "A label such as Cl1 counts that element's sites, in the structure's order.", "The formation energy is relative to hcp Tl, fcc Ir, O₂ molecules and Cl₂ molecules.", "Our list of phases has no other structure of this formula, so none was compared."], "structure": {"cell": {"a": 11.865, "b": 3.696, "c": 7.319, "beta": 109.39}, "sites": [["Tl", "2a", 0, 0, 0], ["Ir", "2d", 0, 0.5, 0.5], ["O", "2c", 0, 0, 0.5], ["Cl", "4i", 0.349, 0, 0.1949], ["Cl", "4i", 0.3591, 0, 0.6594]], "relaxed_in": "r²SCAN+rVV10", "before_relaxation": {"source": "a calculated one, made by putting other elements into a structure from the Materials Project or the Crystallography Open Database and relaxing it with the learned potential PET-OMat", "space_group": "C2/m", "cell": {"a": 13.295, "b": 3.734, "c": 7.672, "beta": 107.72}, "sites": [["Tl", "2a", 0, 0, 0], ["Ir", "2d", 0, 0.5, 0.5], ["O", "2c", 0, 0, 0.5], ["Cl", "4i", 0.3669, 0, 0.2151], ["Cl", "4i", 0.3712, 0, 0.6528]]}}, "values": {"formation_energy_eV_per_atom": -0.869, "energy_above_hull_meV_per_atom": 82, "cohesive_energy_eV_per_atom": 3.45, "band_gap_eV": 0.0, "states_at_fermi_level_per_eV_per_atom": 0.45, "unenhanced_sommerfeld_coefficient_mJ_per_K2_per_mol_of_atoms": 1.07, "density_g_per_cm3": 6.08, "volume_Å3_per_atom": 21.63, "magnetic_order": "none", "formation_energy_with_spin_orbit_eV_per_atom": -0.855, "band_gap_with_spin_orbit_eV": 0.0, "states_at_fermi_level_with_spin_orbit_per_eV_per_atom": 0.4, "dimensions_of_bonding": 2, "is_polar": false, "nearest_neighbours_Å": {"Ir–O": 1.85, "Ir–Cl": 2.34, "Tl–Cl": 3.11}, "neighbours": {"Tl": "8 Cl (4 at 3.11 and 4 at 3.22 Å) [TlCl₈ cube]", "Ir": "2 O at 1.85 Å (180° apart) and 4 Cl (2 at 2.34 and 2 at 2.35 Å) [IrO₂Cl₄ octahedron]", "O": "2 Ir at 1.85 Å (180° apart)", "Cl1": "1 Ir at 2.35 Å and 2 Tl at 3.22 Å", "Cl2": "1 Ir at 2.34 Å and 2 Tl at 3.11 Å"}, "shortest_distances_of_other_pairs_Å": {"Tl–Tl": 3.7, "Ir–Ir": 3.7}, "lowest_mixture_of_other_formulas": [{"formula": "TlIrCl6", "space_group": "C2", "share_of_atoms": 0.571, "formation_energy_eV_per_atom": -0.9, "structure_is_by_analogy": true}, {"formula": "IrO2", "space_group": "P4_2/mnm", "share_of_atoms": 0.214, "formation_energy_eV_per_atom": -0.987, "structure_is_from": "the Materials Project"}, {"formula": "Tl2Cl3", "space_group": "Pnma", "share_of_atoms": 0.119, "formation_energy_eV_per_atom": -1.147, "structure_is_from": "the Materials Project"}, {"formula": "TlCl3", "space_group": "C2/m", "share_of_atoms": 0.095, "formation_energy_eV_per_atom": -0.939, "structure_is_from": "the Materials Project"}], "energy_above_that_mixture_meV_per_atom": 82}, "notes_on_the_results": {"notes": ["Through its 8 Cl, Tl shares faces with 2 Tl, and edges with 4 Ir. Through its 2 O and 4 Cl, Ir shares edges with 4 Tl, and corners with 2 Ir (Ir–O–Ir 180°).", "The strongest bonds, judged by their lengths, form layers, and the shortest contact between those is Cl–Cl at 3.40 Å.", "Weak moments appear on a coarse mesh of k-points, but the finest leaves only a net 0.13 μB in its cell of 7 atoms, which counts as a trace."]}, "run_times": {"relaxation_and_ground_state": ["Our DFT code, r²SCAN+rVV10 single point, 8 runs (7 atoms): from 8 s (120 k-points, spin-polarised, light settings) to 19 s (144 k-points, spin-polarised, light settings) on 4 vCPUs (Intel Xeon), summing to 1.8 min.", "Our DFT code, r²SCAN+rVV10 single point, 4 runs (14 atoms, spin-polarised, light settings): from 7 s (60 k-points) to 13 s (80 k-points) on 16 vCPUs (Intel Xeon), summing to 38 s.", "Our DFT code, r²SCAN+rVV10 relaxation, 4 runs (7 atoms): from 23 s (720 k-points, 6 steps) to 47 s (720 k-points, spin-polarised, 5 steps) on 16 vCPUs (Intel Xeon), summing to 2.4 min.", "Our DFT code, r²SCAN+rVV10 single point with band energies (7 atoms, 288 k-points, bands at 424 k-points): 17 s on 16 vCPUs (Intel Xeon).", "Our DFT code, r²SCAN+rVV10 single point with density of states (7 atoms, 135 k-points, 1,080-point k-mesh for the density of states): 9 s on 16 vCPUs (Intel Xeon).", "Our DFT code, r²SCAN+rVV10+SOC single point with density of states (7 atoms, 135 k-points, 1,080-point k-mesh for the density of states): 29 s on 16 vCPUs (Intel Xeon).", "Together these used 70 vCPU-minutes."]}}